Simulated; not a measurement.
{"formula": "TaCoIr2", "space_group": "P4/mmm", "property": "orbital make-up of the electronic states", "method": {"name": "r²SCAN, with Löwdin's projections of the states", "program": "our DFT code", "known_error": "In our tests on 61 crystals, our DFT code and VASP agreed within 0.05 eV on a centre and 1 point on a share nine times in ten, but another choice of orbitals often changes a share by 10 to 60% of itself, and typically moves a centre by 0.1 eV, or by 0.3 for an early metal's d and 0.7 for a metal's p."}, "notes": ["Our DFT code projects the states on free atoms' orbitals, made orthogonal by Löwdin's method, and our own script averages over energy, so counts and shares are approximate.", "A shell's centre is the mean energy of the middle 80% of its filled states, over all its element's atoms, and its marks are the means around their 10% and 90% points. Its count includes its share of the bonds, so a formally empty shell has one too.", "Energies are from the Fermi level, and states are counted down to −12 eV, or −17 for Ta 5d. A shell may have gaps between its marks, so its centre is a mean and needn't be a level. Weight in a distant band can pull a mark far out, and the centre too.", "Densities of states are of both spins, and are converged to about 5%, except beside narrow peaks and in dips. Those at the Fermi level are averaged over about 0.1 eV, so beside a steep edge they take in its tail.", "The rest of the states lies in shells that aren't named, such as most elements' outer s, or in no orbital, as between the atoms. Most metals' empty p shells aren't projected on, so their neighbours' counts and shares take in part of that weight.", "These states are calculated without spin–orbit coupling, which would split Ir 5d and Ta 5d.", "The remaining notes are on the crystal's structure and ground state.", "r²SCAN puts the magnetic metals Cr, Fe and Co too low in energy beside many of their compounds, so one that has been made can seem unstable, most of all where that element is among its competing phases."], "caution": "The crystal's structure or ground state is in some doubt; see the notes after the results.", "values": {"filled_shells": {"Ta 5d": {"electrons_per_atom": 3.9, "centre_eV": -3.81, "lower_mark_eV": -6.3, "upper_mark_eV": -1.2}, "Co 3d": {"electrons_per_atom": 7.7, "centre_eV": -2.26, "lower_mark_eV": -4.6, "upper_mark_eV": -0.7}, "Ir 5d": {"electrons_per_atom": 7.9, "centre_eV": -3.6, "lower_mark_eV": -6.0, "upper_mark_eV": -1.1}}, "states_at_the_fermi_level_per_eV_per_atom": 0.47, "mean_states_per_eV_per_atom_in_ranges_from_the_fermi_level": {"−1.5 to 0 eV": 0.95, "−0.3 to 0 eV": 0.46, "0 to 0.3 eV": 0.43, "0 to 1.5 eV": 0.52}, "shares_at_the_fermi_level_percent": {"Ir 5d": 43, "Co 3d": 34, "Ta 5d": 13, "the rest": 10}, "states_at_the_fermi_level_per_eV_per_atom_of_its_element": {"Ta 5d": 0.25, "Co 3d": 0.64, "Ir 5d": 0.4}}, "structure": {"cell": {"a": 3.882, "c": 3.739}, "sites": [["Ta", "1a", 0, 0, 0], ["Co", "1c", 0.5, 0.5, 0], ["Ir", "2e", 0, 0.5, 0.5]], "relaxed_in": "r²SCAN", "starting_structure": "a calculated one from the Alexandria database"}, "ground_state": {"method": "r²SCAN", "program": "our DFT code", "energy_above_hull_meV_per_atom": 5, "magnetic_order": "antiferromagnetic"}, "notes_on_the_results": {"notes": ["Within 1.5 eV of the Fermi level the density of states, per eV and atom and averaged over about 0.1 eV, is highest (1.47) at the lower end of that range. Within 1.5 eV of the Fermi level it is lowest (0.36) at +0.30 eV.", "The remaining notes are on the crystal's structure and ground state.", "Only some starts reach its moments, and DFT often gives such a metal moments that the real one lacks, so this one's may not be real."]}, "run_times": {"this_property": ["Our DFT code, r²SCAN single point with density of states (8 atoms, 490 k-points, 2,592-point k-mesh for the density of states, spin-polarised): 45 s on 16 vCPUs (AMD EPYC)."]}}